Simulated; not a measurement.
{"series": "A molecule breaks one of a surface atom's bonds (the etchant: HF; the surface: β-Si₃N₄(0001) with 6.0 NH₂ and 6.0 NH per nm²; the site: 1; the bond: to *N (a back bond); the atom's end groups: F; the atom's bonds to the solid: 3)", "what_changes": "the proton's relay", "about": "These values are gathered from the members' own records, and the series may have further members that aren't given here. A pair of members is compared in the methods that have both. The methods disagree on it if two put it in opposite orders, each by more than any stated margin, and it's otherwise too close to tell if one is within that margin. Signs are counted likewise. A percentage is null where the mean size is within the margin. Agreement between methods doesn't show that they're right.", "quantities": [{"quantity": "the barrier from the lowest earlier minimum on the surface to the saddle, in eV", "methods_and_checks": ["Plane-wave PAW DFT on slabs in the DFT code, with no zero-point terms. A learned potential proposed the structures, r²SCAN+rVV10 converged them, and any other method is a single point on those. Where 17 saddles from the same search were set against experiments, mostly for small molecules on silicon and metals, r²SCAN+rVV10's energy from the gas was off by 0.38 eV on average (70% of their mean size), and too low in 16. Against seven measured activation energies of eliminations from silanes, halodisilanes and germanes in the gas, r²SCAN+rVV10 with zero-point terms was off by 0.18 eV on average (8%), and missed our mark on the changes between like reactions (0.28 eV off, or about 100% of their mean size). On those molecules ωB97M-V (7%) and CCSD(T) (5%) met our marks. The highest step of one atom's removal didn't predict the measured activation energies of eight whole etches of Si and SiO₂, and missed our mark. Three of those, all by halogens or their atoms, had a stage for which no path to a stable product was found, and the other five were off by 0.8 eV on average (about 80%). RPBE has no dispersion term, so can put a state that dispersion binds, as it does a large adsorbed molecule, far too high. The methods' agreement is therefore also counted without it. A value “on a cluster” is a hybrid's on the slab, corrected to the named method on a cluster that is cut from it, and so isn't independent of that hybrid's."], "members": [{"member": "HF", "note": "Only a part of the step has a saddle. In its adsorbed complex a proton is shared or has passed to a base."}, {"member": "H₂O", "note": "Only a later part of the step has a saddle."}, {"member": "NH₃", "note": "Its own record lists a doubt. Its path starts with one bond already parted, for which no saddle was located. In its adsorbed complex a proton is shared or has passed to a base.", "r²SCAN+rVV10": 1.25, "HSE06-D3(BJ)": 1.31, "rev-vdW-DF2": 1.29, "RPBE": 1.39, "ωB97M-V": 1.17}, {"member": "a group of the surface", "note": "Its own record lists a doubt.", "r²SCAN+rVV10": 2.19, "CCSD(T) on a cluster": 2.35, "HSE06-D3(BJ)": 2.31, "rev-vdW-DF2": 2.14, "RPBE": 2.25, "ωB97M-V": 2.27}, {"member": "none", "note": "Its own record lists a doubt.", "r²SCAN+rVV10": 1.31, "CCSD(T) on a cluster": 1.34, "HSE06-D3(BJ)": 1.41, "rev-vdW-DF2": 1.32, "RPBE": 1.44, "ωB97M-V": 1.26}]}, {"quantity": "the largest rise on the whole way from the reactants to the products, any desorption included, in eV", "methods_and_checks": ["Plane-wave PAW DFT on slabs in the DFT code, with no zero-point terms. A learned potential proposed the structures, r²SCAN+rVV10 converged them, and any other method is a single point on those. Where 17 saddles from the same search were set against experiments, mostly for small molecules on silicon and metals, r²SCAN+rVV10's energy from the gas was off by 0.38 eV on average (70% of their mean size), and too low in 16. Against seven measured activation energies of eliminations from silanes, halodisilanes and germanes in the gas, r²SCAN+rVV10 with zero-point terms was off by 0.18 eV on average (8%), and missed our mark on the changes between like reactions (0.28 eV off, or about 100% of their mean size). On those molecules ωB97M-V (7%) and CCSD(T) (5%) met our marks. The highest step of one atom's removal didn't predict the measured activation energies of eight whole etches of Si and SiO₂, and missed our mark. Three of those, all by halogens or their atoms, had a stage for which no path to a stable product was found, and the other five were off by 0.8 eV on average (about 80%). RPBE has no dispersion term, so can put a state that dispersion binds, as it does a large adsorbed molecule, far too high. The methods' agreement is therefore also counted without it. A value “on a cluster” is a hybrid's on the slab, corrected to the named method on a cluster that is cut from it, and so isn't independent of that hybrid's."], "members": [{"member": "HF", "note": "Its own record lists a doubt. In its adsorbed complex a proton is shared or has passed to a base. It includes the relay's own desorption. In r²SCAN+rVV10 its surface after the step lies 0.35 eV above the lowest product found, so a better way to the gas may need up to that much less.", "r²SCAN+rVV10": 1.73, "CCSD(T) on a cluster": 1.52, "HSE06-D3(BJ)": 1.77, "rev-vdW-DF2": 1.86, "RPBE": 1.93, "ωB97M-V": 1.55}, {"member": "H₂O", "note": "Only a later part of the step has a saddle."}, {"member": "NH₃", "note": "Its own record lists a doubt. Its path starts with one bond already parted, for which no saddle was located. In its adsorbed complex a proton is shared or has passed to a base. In r²SCAN+rVV10 its surface after the step lies 0.35 eV above the lowest product found, so a better way to the gas may need up to that much less.", "r²SCAN+rVV10": 1.26, "HSE06-D3(BJ)": 1.32, "rev-vdW-DF2": 1.4, "RPBE": 1.39, "ωB97M-V": 1.17}, {"member": "a group of the surface", "note": "Its own record lists a doubt.", "r²SCAN+rVV10": 2.19, "CCSD(T) on a cluster": 2.35, "HSE06-D3(BJ)": 2.31, "rev-vdW-DF2": 2.14, "RPBE": 2.25, "ωB97M-V": 2.27}, {"member": "none", "note": "Its own record lists a doubt.", "r²SCAN+rVV10": 1.31, "CCSD(T) on a cluster": 1.34, "HSE06-D3(BJ)": 1.41, "rev-vdW-DF2": 1.32, "RPBE": 1.44, "ωB97M-V": 1.26}]}, {"quantity": "the saddle's energy from the gas, in eV", "methods_and_checks": ["Plane-wave PAW DFT on slabs in the DFT code, with no zero-point terms. A learned potential proposed the structures, r²SCAN+rVV10 converged them, and any other method is a single point on those. Where 17 saddles from the same search were set against experiments, mostly for small molecules on silicon and metals, r²SCAN+rVV10's energy from the gas was off by 0.38 eV on average (70% of their mean size), and too low in 16. Against seven measured activation energies of eliminations from silanes, halodisilanes and germanes in the gas, r²SCAN+rVV10 with zero-point terms was off by 0.18 eV on average (8%), and missed our mark on the changes between like reactions (0.28 eV off, or about 100% of their mean size). On those molecules ωB97M-V (7%) and CCSD(T) (5%) met our marks. The highest step of one atom's removal didn't predict the measured activation energies of eight whole etches of Si and SiO₂, and missed our mark. Three of those, all by halogens or their atoms, had a stage for which no path to a stable product was found, and the other five were off by 0.8 eV on average (about 80%). RPBE has no dispersion term, so can put a state that dispersion binds, as it does a large adsorbed molecule, far too high. The methods' agreement is therefore also counted without it. A value “on a cluster” is a hybrid's on the slab, corrected to the named method on a cluster that is cut from it, and so isn't independent of that hybrid's."], "members": [{"member": "HF", "note": "Only a part of the step has a saddle. In its adsorbed complex a proton is shared or has passed to a base."}, {"member": "H₂O", "note": "Only a later part of the step has a saddle."}, {"member": "NH₃", "note": "Its own record lists a doubt. Its path starts with one bond already parted, for which no saddle was located. In its adsorbed complex a proton is shared or has passed to a base.", "r²SCAN+rVV10": 0.0, "CCSD(T) on a cluster": 0.24, "HSE06-D3(BJ)": 0.19, "rev-vdW-DF2": 0.12, "RPBE": 0.93, "ωB97M-V": 0.11}, {"member": "a group of the surface", "note": "Its own record lists a doubt.", "r²SCAN+rVV10": 1.37, "CCSD(T) on a cluster": 1.72, "HSE06-D3(BJ)": 1.59, "rev-vdW-DF2": 1.4, "RPBE": 1.85, "ωB97M-V": 1.61}, {"member": "none", "note": "Its own record lists a doubt.", "r²SCAN+rVV10": 0.5, "CCSD(T) on a cluster": 0.71, "HSE06-D3(BJ)": 0.69, "rev-vdW-DF2": 0.58, "RPBE": 1.05, "ωB97M-V": 0.6}], "agreement": {"margin": 0.03, "all methods but CCSD(T) on a cluster and RPBE": {"on_each_member's_sign": {"agree": 2, "disagree": 0, "too_close_to_tell": 1}, "on_each_pair's_order": {"agree": 3, "disagree": 0}}, "all methods": {"on_each_member's_sign": {"agree": 2, "disagree": 0, "too_close_to_tell": 1}, "on_each_pair's_order": {"agree": 3, "disagree": 0}}, "HSE06-D3(BJ) against r²SCAN+rVV10": {"on_each_member's_sign": {"agree": 2, "disagree": 0, "too_close_to_tell": 1}, "on_each_pair's_order": {"agree": 3, "disagree": 0}, "mean_difference": 0.2, "mean_absolute_difference_as_percent_of_the_mean_size": 32.1, "mean_absolute_difference_in_changes_between_members_as_percent_of_their_mean_size": 2.2}, "rev-vdW-DF2 against r²SCAN+rVV10": {"on_each_member's_sign": {"agree": 2, "disagree": 0, "too_close_to_tell": 1}, "on_each_pair's_order": {"agree": 3, "disagree": 0}, "mean_difference": 0.0767, "mean_absolute_difference_as_percent_of_the_mean_size": 12.3, "mean_absolute_difference_in_changes_between_members_as_percent_of_their_mean_size": 6.6}, "ωB97M-V against r²SCAN+rVV10": {"on_each_member's_sign": {"agree": 2, "disagree": 0, "too_close_to_tell": 1}, "on_each_pair's_order": {"agree": 3, "disagree": 0}, "mean_difference": 0.15, "mean_absolute_difference_as_percent_of_the_mean_size": 24.1, "mean_absolute_difference_in_changes_between_members_as_percent_of_their_mean_size": 10.2}, "CCSD(T) on a cluster against r²SCAN+rVV10": {"on_each_member's_sign": {"agree": 2, "disagree": 0, "too_close_to_tell": 1}, "on_each_pair's_order": {"agree": 3, "disagree": 0}, "mean_difference": 0.267, "mean_absolute_difference_as_percent_of_the_mean_size": 42.8, "mean_absolute_difference_in_changes_between_members_as_percent_of_their_mean_size": 10.2}, "RPBE against r²SCAN+rVV10": {"on_each_member's_sign": {"agree": 2, "disagree": 0, "too_close_to_tell": 1}, "on_each_pair's_order": {"agree": 3, "disagree": 0}, "mean_difference": 0.653, "mean_absolute_difference_as_percent_of_the_mean_size": 104.8, "mean_absolute_difference_in_changes_between_members_as_percent_of_their_mean_size": 32.8}}}, {"quantity": "the adsorption energy, in eV", "methods_and_checks": ["Plane-wave PAW DFT on slabs in the DFT code, with no zero-point terms. A learned potential proposed the structures, r²SCAN+rVV10 converged them, and any other method is a single point on those. Where 17 saddles from the same search were set against experiments, mostly for small molecules on silicon and metals, r²SCAN+rVV10's energy from the gas was off by 0.38 eV on average (70% of their mean size), and too low in 16. Against seven measured activation energies of eliminations from silanes, halodisilanes and germanes in the gas, r²SCAN+rVV10 with zero-point terms was off by 0.18 eV on average (8%), and missed our mark on the changes between like reactions (0.28 eV off, or about 100% of their mean size). On those molecules ωB97M-V (7%) and CCSD(T) (5%) met our marks. The highest step of one atom's removal didn't predict the measured activation energies of eight whole etches of Si and SiO₂, and missed our mark. Three of those, all by halogens or their atoms, had a stage for which no path to a stable product was found, and the other five were off by 0.8 eV on average (about 80%). RPBE has no dispersion term, so can put a state that dispersion binds, as it does a large adsorbed molecule, far too high. The methods' agreement is therefore also counted without it. A value “on a cluster” is a hybrid's on the slab, corrected to the named method on a cluster that is cut from it, and so isn't independent of that hybrid's."], "members": [{"member": "HF", "note": "Its own record lists a doubt. In its adsorbed complex a proton is shared or has passed to a base.", "r²SCAN+rVV10": -1.72, "CCSD(T) on a cluster": -1.36, "HSE06-D3(BJ)": -1.58, "rev-vdW-DF2": -1.62, "RPBE": -1.04, "ωB97M-V": -1.46}, {"member": "H₂O", "note": "Its own record lists a doubt. Its path starts with one bond already parted, for which no saddle was located.", "r²SCAN+rVV10": -1.44, "CCSD(T) on a cluster": -1.18, "HSE06-D3(BJ)": -1.31, "rev-vdW-DF2": -1.29, "RPBE": -0.6, "ωB97M-V": -1.23}, {"member": "NH₃", "note": "Its own record lists a doubt. Its path starts with one bond already parted, for which no saddle was located. In its adsorbed complex a proton is shared or has passed to a base.", "r²SCAN+rVV10": -1.25, "HSE06-D3(BJ)": -1.12, "rev-vdW-DF2": -1.17, "ωB97M-V": -1.06}, {"member": "a group of the surface", "note": "Its own record lists a doubt.", "r²SCAN+rVV10": -0.82, "CCSD(T) on a cluster": -0.63, "HSE06-D3(BJ)": -0.71, "rev-vdW-DF2": -0.74, "RPBE": -0.4, "ωB97M-V": -0.66}, {"member": "none", "note": "Its own record lists a doubt.", "r²SCAN+rVV10": -0.82, "CCSD(T) on a cluster": -0.64, "HSE06-D3(BJ)": -0.71, "rev-vdW-DF2": -0.74, "RPBE": -0.4, "ωB97M-V": -0.66}]}, {"quantity": "the reaction energy, in eV", "methods_and_checks": ["Plane-wave PAW DFT on slabs in the DFT code, with no zero-point terms. A learned potential proposed the structures, r²SCAN+rVV10 converged them, and any other method is a single point on those. Where 17 saddles from the same search were set against experiments, mostly for small molecules on silicon and metals, r²SCAN+rVV10's energy from the gas was off by 0.38 eV on average (70% of their mean size), and too low in 16. Against seven measured activation energies of eliminations from silanes, halodisilanes and germanes in the gas, r²SCAN+rVV10 with zero-point terms was off by 0.18 eV on average (8%), and missed our mark on the changes between like reactions (0.28 eV off, or about 100% of their mean size). On those molecules ωB97M-V (7%) and CCSD(T) (5%) met our marks. The highest step of one atom's removal didn't predict the measured activation energies of eight whole etches of Si and SiO₂, and missed our mark. Three of those, all by halogens or their atoms, had a stage for which no path to a stable product was found, and the other five were off by 0.8 eV on average (about 80%). RPBE has no dispersion term, so can put a state that dispersion binds, as it does a large adsorbed molecule, far too high. The methods' agreement is therefore also counted without it. A value “on a cluster” is a hybrid's on the slab, corrected to the named method on a cluster that is cut from it, and so isn't independent of that hybrid's. A relay comes back unchanged, so it can't change this energy. Any differences here only show which forms of the surface and the product each case's search found."], "members": [{"member": "HF", "note": "Its own record lists a doubt. In its adsorbed complex a proton is shared or has passed to a base. It's to the lowest product found, which is at another bond or site than the path. The path's own is +0.01 eV in r²SCAN+rVV10.", "r²SCAN+rVV10": -0.34, "CCSD(T) on a cluster": -0.2, "HSE06-D3(BJ)": -0.13, "rev-vdW-DF2": -0.18, "RPBE": 0.13, "ωB97M-V": -0.24}, {"member": "H₂O", "note": "Its own record lists a doubt. It's to the lowest product found, which is at another bond or site than the path. The path's own is +0.02 eV in r²SCAN+rVV10.", "r²SCAN+rVV10": -0.34, "CCSD(T) on a cluster": -0.2, "HSE06-D3(BJ)": -0.13, "rev-vdW-DF2": -0.18, "RPBE": 0.13, "ωB97M-V": -0.24}, {"member": "NH₃", "note": "Its own record lists a doubt. In its adsorbed complex a proton is shared or has passed to a base. It's to the lowest product found, which is at another bond or site than the path. The path's own is +0.01 eV in r²SCAN+rVV10. ", "r²SCAN+rVV10": -0.34, "CCSD(T) on a cluster": -0.2, "HSE06-D3(BJ)": -0.13, "rev-vdW-DF2": -0.18, "RPBE": 0.13, "ωB97M-V": -0.24}, {"member": "a group of the surface", "note": "Its own record lists a doubt. It's to the lowest product found, which is at another bond or site than the path. The path's own is +0.01 eV in r²SCAN+rVV10.", "r²SCAN+rVV10": -0.34, "CCSD(T) on a cluster": -0.21, "HSE06-D3(BJ)": -0.13, "rev-vdW-DF2": -0.18, "RPBE": 0.13, "ωB97M-V": -0.24}, {"member": "none", "note": "Its own record lists a doubt. It's to the lowest product found, which is at another bond or site than the path. The path's own is +0.01 eV in r²SCAN+rVV10. ", "r²SCAN+rVV10": -0.34, "CCSD(T) on a cluster": -0.2, "HSE06-D3(BJ)": -0.13, "rev-vdW-DF2": -0.18, "RPBE": 0.13, "ωB97M-V": -0.24}], "agreement": {"margin": 0.03, "all methods but CCSD(T) on a cluster and RPBE": {"on_each_member's_sign": {"agree": 5, "disagree": 0}, "on_each_pair's_order": {"agree": 0, "disagree": 0, "too_close_to_tell": 10}}, "all methods": {"on_each_member's_sign": {"agree": 0, "disagree": 5}, "on_each_pair's_order": {"agree": 0, "disagree": 0, "too_close_to_tell": 10}}, "HSE06-D3(BJ) against r²SCAN+rVV10": {"on_each_member's_sign": {"agree": 5, "disagree": 0}, "on_each_pair's_order": {"agree": 0, "disagree": 0, "too_close_to_tell": 10}, "mean_difference": 0.21, "mean_absolute_difference_as_percent_of_the_mean_size": 61.8, "mean_absolute_difference_in_changes_between_members_as_percent_of_their_mean_size": null}, "rev-vdW-DF2 against r²SCAN+rVV10": {"on_each_member's_sign": {"agree": 5, "disagree": 0}, "on_each_pair's_order": {"agree": 0, "disagree": 0, "too_close_to_tell": 10}, "mean_difference": 0.16, "mean_absolute_difference_as_percent_of_the_mean_size": 47.1, "mean_absolute_difference_in_changes_between_members_as_percent_of_their_mean_size": null}, "ωB97M-V against r²SCAN+rVV10": {"on_each_member's_sign": {"agree": 5, "disagree": 0}, "on_each_pair's_order": {"agree": 0, "disagree": 0, "too_close_to_tell": 10}, "mean_difference": 0.1, "mean_absolute_difference_as_percent_of_the_mean_size": 29.4, "mean_absolute_difference_in_changes_between_members_as_percent_of_their_mean_size": null}, "CCSD(T) on a cluster against r²SCAN+rVV10": {"on_each_member's_sign": {"agree": 5, "disagree": 0}, "on_each_pair's_order": {"agree": 0, "disagree": 0, "too_close_to_tell": 10}, "mean_difference": 0.138, "mean_absolute_difference_as_percent_of_the_mean_size": 40.6, "mean_absolute_difference_in_changes_between_members_as_percent_of_their_mean_size": null}, "RPBE against r²SCAN+rVV10": {"on_each_member's_sign": {"agree": 0, "disagree": 5}, "on_each_pair's_order": {"agree": 0, "disagree": 0, "too_close_to_tell": 10}, "mean_difference": 0.47, "mean_absolute_difference_as_percent_of_the_mean_size": 138.2, "mean_absolute_difference_in_changes_between_members_as_percent_of_their_mean_size": null}}}]}